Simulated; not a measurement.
{"conductor": "Ru (hcp)", "boundary": "(11-22)[1-100] symmetric tilt boundary", "disorientation_deg": 65, "guest": "W", "series": ["The resistance that guests add to the (11-22)[1-100] symmetric tilt boundary of Ru (hcp)", "The resistance that W adds to conductors' grain boundaries"], "method": "Landauer transmission at zero bias between two semi-infinite perfect crystals, from plane-wave PAW DFT in our DFT code, in r²SCAN, PBEsol and LAK (the meta-GGA of Lebeda, Aschebrock and Kümmel), all on one structure. The junction's potential comes from a slab of 86 atoms, with about 15 Å or more of each crystal, k-points that span 38 Å or more, a Gaussian smearing of 0.1 eV and no search for lower electronic states. Each crystal's potential comes from a bulk run of its own. The plane waves fade out smoothly around 450 eV in r²SCAN, 360 eV in PBEsol and 570 eV in LAK. The conductance per area, G, is averaged over the electrons' energies at 300 K, with the atoms at rest, and is summed over 873 inequivalent k-points in r²SCAN, which the program refined. With G₁ and G₂ the perfect crystals' ballistic conductances, the specific resistance is 1/G − (1/G₁ + 1/G₂)/2, a formula that takes the arriving electrons' directions to be randomised. 1 fΩ m² is 10⁻¹⁵ Ω m². Those sizes and methods are of the cell with 4.23 guests per nm². The clean boundary has the same cutoffs, in its own repeat.", "structure_found_by": "The clean boundary is flat, ordered and at 0 K. 2,347 trials on interatomic potentials, ranked by the learned potential PET-MAD, proposed its forms. r²SCAN relaxed the best in a periodic bicrystal, whose boundaries are about 13 Å apart, and this is the lowest that ended soundly, or the simplest that ties with it. It was then set between two perfect crystals at r²SCAN's lattice, which were held at the offset of that bicrystal's grains, and r²SCAN relaxed the 20 Å between them again, in a slab with about 7 Å or more of each. At 1.06 guests per nm², a learned potential proposed the guest's sites, r²SCAN relaxed 4 of them, and the lowest sound one was taken. Each denser cell starts from that site in a smaller repeat, with no new search, so it needn't be the lowest form at its coverage, and whether it would form wasn't calculated. Every cell was relaxed as a bicrystal with guests at one of its two boundaries, whose grains could part and slide, and then between perfect crystals as the clean one was. The guests are an ordered array, and not a random one. The dilute guest had no moment over 0.1 μB, so no cell has spin.", "tests": "On 15 ordered grain boundaries in 11 conductors, 25 Å of each crystal in the slab changed the resistance by at most 0.5%. Relaxing a region about 10 Å thicker around each of those boundaries changed its resistance by at most 2%. As a second code, SIESTA with TBtrans repeated 200 of our smaller ordered boundaries in PBEsol, on the same structures and by the same formula. Of those, 95 had a guest, and 183 were drawn at random. It gave no result on 2 more. Our DFT code's whole resistance differed from SIESTA's by a median 1.3%, and by at most 20%. In seven null tests, in which the guest was the host's own atom in a shaken supercell, the resistance came within 1.5% of the clean boundary's, and our margin for a real change is twice that. Without the refined run, what the guests add in the main method moved by a median 0.2% of the clean boundary's resistance, and by at most 3%, in 51 cells of 19 cases. A null test at copper's coherent twin was then 3.6% off, so without that run the margin is 7% at a boundary that reflects under a tenth.", "lab_check": "We found no usable measurement of what a known amount of an impurity adds to a boundary's resistance. On elemental metals' clean boundaries this method missed its lab check, as in earlier studies, since real polycrystals resisted up to several times as much.", "the_dilute_site": {"about": "In r²SCAN, PBEsol and RPBE, on r²SCAN's structures, scaled to each method's lattice, at a fixed length and at 0 K. A negative energy favours the boundary over the guest's lowest site in the bulk. In 20 tests, twice the area moved such an energy by about 0.04 eV on average (3 to 6% of the mean size), and by 0.2 eV at most. The lab check above isn't of these energies.", "sort": "in place of Ru", "distance_from_the_boundary's_plane_A": 0.0, "segregation_energy_eV": {"r²SCAN": -0.16, "PBEsol": -0.18, "RPBE": -0.15}}, "by_coverage": [{"guests_per_nm2": 1.06, "guests'_spacing_along_their_rows_and_between_those_A": [10.1, 9.3], "doubts": ["Some of these results are doubtful; see the notes after them."], "results": {"r²SCAN": {"specific_resistance_fOhm_m2": 0.431, "conductance_per_fOhm_m2": 0.9747, "perfect_crystal's_ballistic_conductance_per_fOhm_m2": 1.68, "percent_of_channels_reflected": 42.0, "program's_estimate_of_the_k_sum's_error_in_the_conductance_percent": 0.9}, "PBEsol": {"specific_resistance_fOhm_m2": 0.431, "conductance_per_fOhm_m2": 0.9715, "perfect_crystal's_ballistic_conductance_per_fOhm_m2": 1.67, "percent_of_channels_reflected": 41.9, "program's_estimate_of_the_k_sum's_error_in_the_conductance_percent": 0.9}, "LAK": {"specific_resistance_fOhm_m2": 0.435, "conductance_per_fOhm_m2": 0.9721, "perfect_crystal's_ballistic_conductance_per_fOhm_m2": 1.69, "percent_of_channels_reflected": 42.3, "program's_estimate_of_the_k_sum's_error_in_the_conductance_percent": 0.9}}, "clean_boundary's_specific_resistance_fOhm_m2": {"r²SCAN": 0.392, "PBEsol": 0.393, "LAK": 0.394}, "added_resistance_fOhm_m2": {"r²SCAN": 0.039, "PBEsol": 0.038, "LAK": 0.042}, "added_as_percent_of_the_clean": {"r²SCAN": 10, "PBEsol": 10, "LAK": 11}, "agreement": "All 3 methods with a value have it raise the resistance, by 10% to 11%.", "in_r²SCAN": {"guest's_neighbours_within_1.25_times_its_shortest_bonds_A": {"Ru": [2.66, 2.69, 2.69, 2.69, 2.69, 2.69, 2.74, 2.74, 2.75, 2.75, 2.78, 2.78]}, "widening_over_the_clean_boundary_A": 0.01, "grains'_slide_from_the_start_A": 0.0, "largest_change_in_a_distance_under_3.5_A_from_the_start_A": 0.01, "guest's_Bader_charge_e": 0.89}, "notes_on_the_results": {"doubts": ["In r²SCAN and PBEsol and LAK this cell or the clean one lacks the second, refined self-consistent run, so their difference is less sure."]}}, {"guests_per_nm2": 4.23, "guests'_spacing_along_their_rows_and_between_those_A": [4.7, 5.0], "doubts": ["Some of these results are doubtful; see the notes after them."], "results": {"r²SCAN": {"specific_resistance_fOhm_m2": 0.528, "conductance_per_fOhm_m2": 0.8901, "perfect_crystal's_ballistic_conductance_per_fOhm_m2": 1.68, "percent_of_channels_reflected": 47.0, "program's_estimate_of_the_k_sum's_error_in_the_conductance_percent": 0.7}, "PBEsol": {"specific_resistance_fOhm_m2": 0.523, "conductance_per_fOhm_m2": 0.8917, "perfect_crystal's_ballistic_conductance_per_fOhm_m2": 1.67, "percent_of_channels_reflected": 46.6, "program's_estimate_of_the_k_sum's_error_in_the_conductance_percent": 0.8}, "LAK": {"specific_resistance_fOhm_m2": 0.541, "conductance_per_fOhm_m2": 0.8814, "perfect_crystal's_ballistic_conductance_per_fOhm_m2": 1.69, "percent_of_channels_reflected": 47.7, "program's_estimate_of_the_k_sum's_error_in_the_conductance_percent": 0.7}}, "clean_boundary's_specific_resistance_fOhm_m2": {"r²SCAN": 0.392, "PBEsol": 0.393, "LAK": 0.394}, "added_resistance_fOhm_m2": {"r²SCAN": 0.136, "PBEsol": 0.13, "LAK": 0.148}, "added_as_percent_of_the_clean": {"r²SCAN": 35, "PBEsol": 33, "LAK": 38}, "agreement": "All 3 methods with a value have it raise the resistance, by 33% to 38%.", "in_r²SCAN": {"guest's_neighbours_within_1.25_times_its_shortest_bonds_A": {"Ru": [2.64, 2.67, 2.68, 2.68, 2.7, 2.7, 2.73, 2.73, 2.76, 2.76, 2.79, 2.79]}, "widening_over_the_clean_boundary_A": 0.04, "grains'_slide_from_the_start_A": 0.01, "largest_change_in_a_distance_under_3.5_A_from_the_start_A": 0.04, "guest's_Bader_charge_e": 0.88}, "notes_on_the_results": {"doubts": ["In r²SCAN and PBEsol and LAK this cell or the clean one lacks the second, refined self-consistent run, so their difference is less sure."]}}], "the_boundary": {"about": "In r²SCAN, for the clean boundary in the periodic bicrystal. A bond joins atoms within 3.24 Å. An atom is disturbed if its neighbours lie, as a root mean square, over a tenth of the shortest bond from their places in either grain.", "lattice_constants_A": [2.704, 2.704, 4.262], "energy_J_m2": 0.768, "excess_volume_A3_per_A2": 0.13, "repeat's_area_A2": 23.6, "the_boundary's_plane_is": "a mirror", "disturbed_atoms_per_nm2": 25.4, "net_bonds_missing_per_nm2": 8.5, "shortest_distances_A": {"bicrystal": {"Ru–Ru": 2.5}, "bulk": {"Ru–Ru": 2.64}}}, "structure_at_4.23_guests_per_nm2": {"guest's_place_among_the_atoms_between_counted_from_0": 17, "repeat_in_the_plane_A": [[4.6836, 0.0, 0.0], [0.0, 5.0477, 0.0]], "lower_crystal": {"fills_the_heights_below_A": 2.92, "vectors_A": [[4.6836, 0.0, 0.0], [0.0, 5.0477, 0.0], [-2.3418, 0.7243, 1.1417]], "atoms_A": [["Ru", 3.904, 3.424, 5.774], ["Ru", 5.465, 1.625, 6.916]]}, "atoms_between_A": [["Ru", 3.125, 4.502, 3.489], ["Ru", 3.903, 1.977, 3.488], ["Ru", 0.78, 0.182, 4.635], ["Ru", 1.563, 2.707, 4.634], ["Ru", 3.125, 0.904, 5.773], ["Ru", 3.903, 3.428, 5.777], ["Ru", 1.563, 4.145, 6.91], ["Ru", 0.78, 1.624, 6.912], ["Ru", 3.904, 4.872, 8.057], ["Ru", 3.124, 2.351, 8.06], ["Ru", 1.557, 0.564, 9.186], ["Ru", 0.782, 3.08, 9.193], ["Ru", 3.93, 1.255, 10.361], ["Ru", 3.108, 3.79, 10.374], ["Ru", 1.552, 1.994, 11.441], ["Ru", 0.784, 4.516, 11.447], ["Ru", 3.104, 0.208, 12.709], ["W", 3.929, 2.715, 12.709], ["Ru", 0.784, 4.515, 13.97], ["Ru", 1.552, 1.993, 13.976], ["Ru", 3.108, 3.79, 15.044], ["Ru", 3.93, 1.254, 15.056], ["Ru", 0.782, 3.08, 16.224], ["Ru", 1.557, 0.563, 16.231], ["Ru", 3.124, 2.35, 17.357], ["Ru", 3.904, 4.871, 17.36], ["Ru", 0.78, 1.623, 18.505], ["Ru", 1.563, 4.144, 18.507], ["Ru", 3.903, 3.427, 19.64], ["Ru", 3.125, 0.903, 19.644], ["Ru", 1.563, 2.706, 20.783], ["Ru", 0.78, 0.181, 20.782], ["Ru", 3.903, 1.976, 21.929], ["Ru", 3.125, 4.501, 21.928]], "upper_crystal": {"fills_the_heights_above_A": 22.497, "vectors_A": [[-4.6836, 0.0, 0.0], [0.0, -5.0477, 0.0], [2.3418, -0.7243, 1.1417]], "atoms_A": [["Ru", 5.465, 1.623, 18.501], ["Ru", 3.904, 3.423, 19.643]]}}, "run_times": ["r²SCAN relaxation between two leads, in our DFT code (58 atoms): 11 s on one H200.", "r²SCAN relaxation of a bicrystal and its third vector, in our DFT code, 2 runs (176 atoms): 48 to 188 s each on 32 vCPUs (AMD EPYC).", "r²SCAN relaxation between two leads, in our DFT code, 2 runs (58 to 232 atoms): 89 to 1,042 s each on 32 vCPUs (AMD EPYC 9755).", "r²SCAN transmission in our DFT code (344 atoms): 738 s on one H100.", "PBEsol transmission in our DFT code, 2 runs (86 to 344 atoms): 49 to 626 s each on one H100.", "LAK transmission in our DFT code (344 atoms): 839 s on one H100.", "r²SCAN transmission in our DFT code, 2 runs (86 atoms): 382 to 941 s each on 32 vCPUs (Intel Xeon).", "LAK transmission in our DFT code, 2 runs (86 atoms): 782 to 1,266 s each on 32 vCPUs (AMD EPYC 9755, Intel Xeon).", "r²SCAN relaxation of a bicrystal and its third vector, in our DFT code, 2 runs (44 atoms): 20 to 61 s each on 16 vCPUs (AMD EPYC).", "PBEsol transmission in our DFT code (86 atoms): 1,250 s on 32 vCPUs (AMD EPYC 9755)."]}